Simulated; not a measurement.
{"formula": "Ba4Sb2O", "space_group": "P2_1/m", "property": "effective masses", "method": {"name": "r²SCAN+rVV10 without spin–orbit coupling or phonons, as the bare bands' conductivity masses, averaged over each edge's carriers at 300 K", "program": "The DFT code and BoltzTraP2 26.3.1", "known_error": "In our tests against HSE06 with spin–orbit coupling, r²SCAN's mean masses were 8% off for the electrons of 12 semiconductors and 13% off for the holes of nine, which were mostly too light."}, "notes": ["A carrier's mass is the harmonic mean over directions.", "The distance to the next band is the least at one k-point, among the states within 0.1 eV of the edge.", "Spin–orbit coupling on its heavy atoms can change the masses markedly.", "Coordinates of k are in the reciprocal axes of the conventional cell.", "The remaining notes are on the crystal's structure and ground state.", "Without spin–orbit coupling, a narrow gap in r²SCAN+rVV10 of a compound of Sb, Te, Hg or Tl can be too wide as well as too narrow.", "With spin–orbit coupling a gap in r²SCAN+rVV10 is usually too narrow, so it needn't be nearer the real one than the gap without."], "values": {"electron_mass_mₑ": 0.55, "electron_masses_by_direction_mₑ": {"at 7° from the normal to the ab plane": 0.31, "along b": 0.72, "at 7° from a": 1.1}, "electron_density_of_states_mass_mₑ": 0.6, "effective_density_of_conduction_states_at_300_K_per_cm3": 1.2e+19, "conduction_bottom_at": "zone-boundary point k = (0.5, 0, 0)", "distance_to_the_next_conduction_band_eV": 0.47, "hole_mass_mₑ": 0.76, "hole_masses_by_direction_mₑ": {"at 10° from c": 0.33, "along b": 1.5, "at 10° from the normal to the bc plane": 4.1}, "hole_density_of_states_mass_mₑ": 1.8, "effective_density_of_valence_states_at_300_K_per_cm3": 5.9e+19, "valence_top_at": "Γ", "distance_to_the_next_valence_band_eV": 0.01}, "structure": {"cell": {"a": 7.247, "b": 7.553, "c": 10.322, "beta": 111.2}, "sites": [["Ba", "2e", 0.0828, 0.25, 0.3531], ["Ba", "2e", 0.1272, 0.25, 0.9477], ["Ba", "4f", 0.4819, 0.5012, 0.7318], ["Sb", "2e", 0.7026, 0.25, 0.0406], ["Sb", "2e", 0.8019, 0.25, 0.5843], ["O", "2e", 0.2955, 0.25, 0.211]], "relaxed_in": "r²SCAN+rVV10", "starting_structure": "a calculated one from the Alexandria database"}, "ground_state": {"method": "r²SCAN+rVV10", "program": "dft", "energy_above_hull_meV_per_atom": 63, "magnetic_order": "none"}, "notes_on_the_results": {"notes": ["The remaining notes are on the crystal's structure and ground state.", "The crystal lies 63 meV per atom above another structure of this formula, one built by analogy with a form of Ba₄Bi₂O, in space group I4mm.", "Another structure of this formula, one from the Materials Project in space group I4/mmm, lies 59 meV per atom below the crystal."]}, "run_times": {"this_property": ["r²SCAN+rVV10 single point with band energies, 6 runs (14 atoms, 24 k-points): from 10 s (bands at 35 k-points) to 36 s (bands at 320 k-points) on 16 vCPUs (AMD EPYC), summing to 2.6 min.", "BoltzTraP2, band interpolation and Boltzmann transport (14 atoms, 6 bands, 735 irreducible k-points): 19 s on 4 vCPUs (AMD EPYC).", "Together these used 43 vCPU-minutes."]}}